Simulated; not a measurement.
{"formula": "MgPd4Sb", "space_group": "Cmmm", "property": "relaxed structure and formation energy", "method": {"name": "r²SCAN", "program": "dft", "known_error": "On alloys and other crystals with few anions or none in our tests, it missed measured formation enthalpies by 0.05 eV per atom and volumes by 1.5% on average. Its competing phases and elements may have used any of our builds. Put on one zero, their energies agreed within 0.13 meV per atom in nine of ten, but about one magnetic run in fifty ended in another state."}, "notes": ["The values with spin–orbit coupling rest on a further run, with no atom moved. All the others leave it out.", "The hull is built from a list of measured and predicted phases of these elements, in the same method. Most of those were relaxed by a learned potential and then loosely by DFT, which in a few left the potential's cell as it was.", "In our tests the cohesive energies of 22 transition metals missed by 0.4 eV per atom on average, and a compound carries its elements' errors in proportion.", "The states at the Fermi level are averaged over about 0.1 eV.", "A label such as Pd1 counts that element's sites, in the structure's order.", "The formation energy is relative to hcp Mg, fcc Pd (ferromagnetic in r²SCAN, unlike the real metal; the moments lower that metal by about 10 meV per Pd atom) and rhombohedral Sb.", "Our list of phases has no other structure of this formula, so none was compared."], "values": {"formation_energy_eV_per_atom": -0.513, "energy_above_hull_meV_per_atom": 56, "cohesive_energy_eV_per_atom": 3.96, "band_gap_eV": 0.0, "states_at_fermi_level_per_eV_per_atom": 0.31, "unenhanced_sommerfeld_coefficient_mJ_per_K2_per_mol_of_atoms": 0.73, "density_g_per_cm3": 9.84, "volume_Å3_per_atom": 16.08, "magnetic_order": "none", "formation_energy_with_spin_orbit_eV_per_atom": -0.506, "band_gap_with_spin_orbit_eV": 0.0, "states_at_fermi_level_with_spin_orbit_per_eV_per_atom": 0.32, "dimensions_of_bonding": 3, "is_polar": false, "nearest_neighbours_Å": {"Mg–Pd": 2.7, "Pd–Sb": 2.7}, "neighbours": {"Mg": "10 Pd (4 at 2.70, 4 at 2.72 and 2 at 3.25 Å) and 4 Sb at 3.19 Å", "Pd1": "3 Mg (2 at 2.70 and 1 at 3.25 Å), 2 Sb at 2.71 Å and 9 Pd at 2.85 to 3.19 Å", "Pd2": "3 Sb (2 at 2.70 and 1 at 3.24 Å), 2 Mg at 2.72 Å and 9 Pd at 2.84 to 3.19 Å", "Sb": "10 Pd (4 at 2.70, 4 at 2.71 and 2 at 3.24 Å) and 4 Mg at 3.19 Å"}, "lowest_mixture_of_other_formulas": [{"formula": "Mg2Pd5Sb", "space_group": "Pbam", "share_of_atoms": 0.622, "formation_energy_eV_per_atom": -0.639, "structure_is_from": "Alexandria"}, {"formula": "Pd20Sb7", "space_group": "R-3", "share_of_atoms": 0.3, "formation_energy_eV_per_atom": -0.439, "structure_is_from": "the Materials Project"}, {"formula": "MgPd5Sb", "space_group": "P4/mmm", "share_of_atoms": 0.078, "formation_energy_eV_per_atom": -0.508, "structure_is_by_analogy": true}], "energy_above_that_mixture_meV_per_atom": 56}, "structure": {"cell": {"a": 4.5, "b": 9.478, "c": 4.525}, "sites": [["Mg", "2a", 0, 0, 0], ["Pd", "4i", 0, 0.3425, 0], ["Pd", "4j", 0, 0.1583, 0.5], ["Sb", "2c", 0.5, 0, 0.5]], "relaxed_in": "r²SCAN", "before_relaxation": {"source": "a calculated one from the Alexandria database", "space_group": "C2/m", "cell": {"a": 4.626, "b": 9.284, "c": 4.658, "beta": 98.15}, "sites": [["Mg", "2a", 0, 0, 0], ["Pd", "4g", 0, 0.341, 0], ["Pd", "4h", 0, 0.1589, 0.5], ["Sb", "2d", 0, 0.5, 0.5]]}}, "notes_on_the_results": {"notes": ["DFT reaches this structure both by itself and after a learned potential has taken the relaxation's first steps. No distortion of lower symmetry was looked for, except any that an order of spins or orbitals brings, so the crystal may be unstable against one.", "The crystal's relaxation began in space group C2/m with 6 atoms in the primitive cell, and ended within 0.03 Å of the higher symmetry of space group Cmmm.", "No lower state came from starting with parallel spins."]}, "run_times": {"relaxation_and_ground_state": ["The learned potential PET-MAD, first guess at the structure, which DFT may not use (6 atoms): 12 s on 4 vCPUs (Intel Xeon).", "r²SCAN single point, 9 runs (6 atoms): from 6 s (90 k-points, spin-polarised) to 22 s (972 k-points) on 4 vCPUs (AMD EPYC), summing to 1.8 min.", "r²SCAN relaxation, 5 runs (6 atoms): from 7 s (384 k-points, 2 steps) to 18 s (972 k-points, 8 steps) on 16 vCPUs (AMD EPYC), summing to 57 s.", "r²SCAN relaxation (6 atoms, 144 k-points, 6 steps): 8 s on 4 vCPUs (AMD EPYC).", "r²SCAN single point with band energies (6 atoms, 525 k-points, bands at 633 k-points): 12 s on 16 vCPUs (AMD EPYC).", "r²SCAN single point with density of states (6 atoms, 240 k-points, 1,920-point k-mesh for the density of states): 7 s on 16 vCPUs (AMD EPYC).", "r²SCAN+SOC single point with density of states (6 atoms, 240 k-points, 1,920-point k-mesh for the density of states): 26 s on 16 vCPUs (AMD EPYC).", "Together these used 36 vCPU-minutes."]}}